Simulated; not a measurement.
{"formula": "Ta6NbRh", "space_group": "Amm2", "property": "plasma frequency and Fermi velocity", "method": {"name": "r²SCAN", "program": "The DFT code and BoltzTraP2 26.3.1", "known_error": "In our tests on 28 metals, its plasma frequencies missed the measured ones by 13% in the median and were mostly too high, most of all in the magnets Fe and FeSn, at 1.7 and 2.6 times the measured."}, "notes": ["BoltzTraP2 interpolated the bands from 235 irreducible k-points. The sums over the Fermi surface are at 300 K, without spin–orbit coupling. The plasma frequency is Drude's, unscreened. All electrons are taken to have one mean free path λ, which isn't calculated. Correlations that make electrons heavier are left out."], "structure": {"cell": {"a": 3.285, "b": 9.168, "c": 9.234}, "sites": [["Ta", "2a", 0, 0, 0], ["Ta", "2b", 0.5, 0, 0.2517], ["Ta", "4d", 0, 0.2462, 0.7531], ["Ta", "4e", 0.5, 0.2485, 0.503], ["Nb", "2a", 0, 0, 0.5042], ["Rh", "2b", 0.5, 0, 0.7548]], "relaxed_in": "r²SCAN", "starting_structure": "a calculated one from the Alexandria database"}, "values": {"plasma_frequency_eV": 6.36, "rms_fermi_velocity_1e5_m_per_s": 6.18, "resistivity_times_mean_free_path_1e-16_ohm_m2": 8.1, "lowest_plasma_frequency_eV": 6.28, "highest_plasma_frequency_eV": 6.43, "resistivity_times_mean_free_path_along_best_axis_1e-16_ohm_m2": 8.0, "resistivity_times_mean_free_path_along_worst_axis_1e-16_ohm_m2": 8.22}, "ground_state": {"method": "r²SCAN", "program": "dft", "energy_above_hull_meV_per_atom": 1, "magnetic_order": "none"}, "notes_on_the_results": {"notes": ["The plasma frequency is 6.43 eV along c, 6.35 along b and 6.28 along a, with a root mean square of 6.36. On their own k-mesh, these sums have 0.70 states per eV and atom at the Fermi level.", "The resistivity times λ is 8.00 × 10⁻¹⁶ Ω m² along c, 8.07 along a and 8.22 along b, with a harmonic mean of 8.10."]}, "run_times": {"this_property": ["r²SCAN single point with band energies (8 atoms, 288 k-points, bands at 97 k-points): 30 s on 4 vCPUs (AMD EPYC).", "r²SCAN single point with band energies, 2 runs (8 atoms, 288 k-points): 15 s (bands at 235 k-points) and 19 s (bands at 320 k-points) on 16 vCPUs (AMD EPYC).", "BoltzTraP2, band interpolation and Boltzmann transport, 2 runs (8 atoms, 8 bands): 8 s (97 irreducible k-points) and 11 s (235 irreducible k-points) on 4 vCPUs (Intel Xeon).", "Together these used 12 vCPU-minutes."]}}